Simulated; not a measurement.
{"formula": "Pd8AuTe2", "space_group": "C2/m", "property": "orbital make-up of the electronic states", "method": {"name": "r²SCAN, with Löwdin's projections of the states", "program": "our DFT code", "known_error": "In our tests on 61 crystals, our DFT code and VASP agreed within 0.05 eV on a centre and 1 point on a share nine times in ten, but another choice of orbitals often changes a share by 10 to 60% of itself, and typically moves a centre by 0.1 eV, or by 0.3 for an early metal's d and 0.7 for a metal's p."}, "notes": ["Our DFT code projects the states on free atoms' orbitals, made orthogonal by Löwdin's method, and our own script averages over energy, so counts and shares are approximate.", "A shell's centre is the mean energy of the middle 80% of its filled states, over all its element's atoms, and its marks are the means around their 10% and 90% points. Its count includes its share of the bonds, so a formally empty shell has one too.", "Energies are from the Fermi level, and states are counted down to −12 eV, or −17 for Te 5s and Te 5p. A shell may have gaps between its marks, so its centre is a mean and needn't be a level. Weight in a distant band can pull a mark far out, and the centre too.", "Densities of states are of both spins, and are converged to about 5%, except beside narrow peaks and in dips. Those at the Fermi level are averaged over about 0.1 eV, so beside a steep edge they take in its tail.", "The rest of the states lies in shells that aren't named, such as most elements' outer s, or in no orbital, as between the atoms. Most metals' empty p shells aren't projected on, so their neighbours' counts and shares take in part of that weight.", "These states are calculated without spin–orbit coupling, which would split Au 5d and Te 5p."], "values": {"filled_shells": {"Pd 4d": {"electrons_per_atom": 9.3, "centre_eV": -2.58, "lower_mark_eV": -4.8, "upper_mark_eV": -0.9}, "Au 5d": {"electrons_per_atom": 9.7, "centre_eV": -3.91, "lower_mark_eV": -5.1, "upper_mark_eV": -1.3}, "Te 5s": {"electrons_per_atom": 1.7, "centre_eV": -12.44, "lower_mark_eV": -13.4, "upper_mark_eV": -4.5}, "Te 5p": {"electrons_per_atom": 3.9, "centre_eV": -4.99, "lower_mark_eV": -6.6, "upper_mark_eV": -1.1}}, "states_at_the_fermi_level_per_eV_per_atom": 0.47, "mean_states_per_eV_per_atom_in_ranges_from_the_fermi_level": {"−1.5 to 0 eV": 1.33, "−0.3 to 0 eV": 0.5, "0 to 0.3 eV": 0.45, "0 to 1.5 eV": 0.37}, "shares_at_the_fermi_level_percent": {"Pd 4d": 59, "Te 5p": 20, "Au 5d": 4, "Te 5s": 2, "the rest": 15}, "states_at_the_fermi_level_per_eV_per_atom_of_its_element": {"Pd 4d": 0.38, "Au 5d": 0.21, "Te 5s": 0.052, "Te 5p": 0.53}}, "structure": {"cell": {"a": 15.137, "b": 4.116, "c": 6.325, "beta": 109.47}, "sites": [["Pd", "4i", 0.0859, 0, 0.4607], ["Pd", "4i", 0.1771, 0, 0.9345], ["Pd", "4i", 0.3582, 0, 0.7935], ["Pd", "4i", 0.4631, 0, 0.258], ["Au", "2a", 0, 0, 0], ["Te", "4i", 0.3056, 0, 0.337]], "relaxed_in": "r²SCAN", "starting_structure": "a calculated one from the Alexandria database"}, "ground_state": {"method": "r²SCAN", "program": "our DFT code", "energy_above_hull_meV_per_atom": 9, "magnetic_order": "none"}, "notes_on_the_results": {"notes": ["Within 1.5 eV of the Fermi level the density of states, per eV and atom and averaged over about 0.1 eV, is highest (1.97) at the lower end of that range. Within 1.5 eV of the Fermi level it is lowest (0.26) at +1.25 eV."]}, "run_times": {"this_property": ["Our DFT code, r²SCAN single point with density of states (11 atoms, 486 k-points, 3,179-point k-mesh for the density of states): 91 s on 16 vCPUs (AMD EPYC)."]}}